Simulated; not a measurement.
{"material": "amorphous SiO₂/largely crystalline HfO₂ with an oxide layer of 50% In and 50% Nb, at 10.9×10¹⁴ cations/cm²", "family": "thinner and thicker dipole layers between amorphous silica and largely crystalline hafnia", "design": {"dopant": "Nb", "codopant": "In", "share": 50, "cations": 12}, "added_cations_1e14_per_cm2": {"In": 5.44, "Nb": 5.44}, "method": "Learned potentials made this structure. NEP89 quenched the two films, and PET-MAD relaxed them, and then, with every mass set to 25 u, melted the middle of the stack at 5000 K, held it at 3200 K for 4.5 ps, cooled it to 1400 K in 9 ps and then to 100 K, and relaxed it. r²SCAN at 500 eV (PAW, Γ point, dipole correction) then relaxed it for up to 12 steps, towards 0.12 eV/Å. Atoms tagged 0 stayed where the potentials put them, and those tagged 2 moved as one body. The undoped stacks' and crystalline oxides' values were calculated beforehand in the DFT code, with the same PAW files. A threshold shift is the vacuum step of a blank, which is the same stack with a layer of HfO₂, less this stack's. The blank's layer has as many cations as this one. What HSE06 adds to the blank is taken from a blank with eight. No cell was tested for whether bonds still join the silica to the hafnia.", "check_against_measurements": "At this dose the method failed its check. With La, Al and Y, mean shifts from the blank were 0.37 V off, where predicting no shift gives 0.29, though the three came out in the measured order. From the stack with no layer, which wasn't the check's zero, they were 0.20 V off. The measured values were interpolated or scaled from other doses, and the other elements and quantities are unchecked at this one. No measured shift was compared for In. No measured shift was compared for Nb.", "limits": "There is no silicon channel, gate metal or fixed charge, and the layer was put at the interface by hand. The potentials have no explicit long-range electrostatics. PET-MAD's energies favour large dipoles more than r²SCAN's do, so it probably exaggerates differences between layers. The slab's free faces can set its gap. The melt's height is fixed by an assumed volume for each oxide, which the added thickness mostly repeats.", "note": "This is one small glass. Its step scatters from glass to glass by 0.6 to 1.2 V, depending on the layer, so only the mean of many is a prediction. A state's shares are as the DFT code divides it among the atoms, and another division would give other shares.", "zero_of_the_shifts": "The blank only adds HfO₂ to HfO₂, which should shift nothing, yet its vacuum step lies 0.41 ± 0.05 V from that of the stack with no layer, for an unknown cause. So the zero of these shifts is unsure by about that much, and those from the blank were mostly more negative than the measured ones. This layer's mean shift is negative from the blank and positive from the stack with no layer, so the calculation doesn't show which way it moves a threshold.", "threshold_shift_of_all_cells_V": {"mean": -0.185, "standard_error": 0.071, "cells": 127, "mean_from_the_stack_with_no_layer": 0.226}, "r2SCAN": {"vacuum_step_hafnia_less_silica_eV": -1.124, "slab_gap_eV": 3.274, "highest_filled_state_shares": {"O": 0.95, "Si": 0.0, "Hf": 0.04, "In": 0.0, "Nb": 0.0}, "lowest_empty_state_shares": {"O": 0.33, "Si": 0.02, "Hf": 0.0, "In": 0.03, "Nb": 0.62}, "threshold_shift_V": -0.671, "largest_force_left_eV_per_angstrom": 0.074, "dopants": {"In": {"effective_coordination_number": 5.19, "oxygen_bond_angstrom": 2.118, "share_of_its_oxygens_on_Si": 0.08, "share_of_its_oxygens_on_Hf": 0.46}, "Nb": {"effective_coordination_number": 4.84, "oxygen_bond_angstrom": 1.925, "share_of_its_oxygens_on_Si": 0.35, "share_of_its_oxygens_on_Hf": 0.15}}, "Si_O_Si_bridges": 42, "oxygens_on_one_Si": 12, "O_O_bonds": 0}, "structure_from_the_learned_potentials": {"cell_angstrom": [10.5, 10.5, 31.0], "elements": "O O O O O O O O O O Si O O Si O Si O Si Si Si O O Si O Si Si O O O O O O O O O Si Si Si Si O O O O Si Si Si Si O O O O O O Si O Si Si Si O Si Si O O O Si O O O O O O O O O Hf O O Hf O O O O Hf Hf O Hf Hf O O O O O O O Hf Hf Hf O O O Hf O O O O Hf O O O O O Hf Hf O O O O Hf O O O Hf Hf O O Hf Hf O O O Hf O Hf O O Hf Hf O Hf O Hf O O O O In O In O O O O O O O O O O O O O Nb In Nb O In O Nb O In Nb Nb O In O O O O Nb O", "tags": "111111010110011001101100110001111110100000001100101011010100010101000000212212122222111121121111122112211112221212222211212122112222211111212211111111111111111111111111111111111111", "positions_angstrom": [[7.76, 8.716, 12.541], [9.408, 0.949, 18.225], [9.457, 9.746, 11.066], [0.772, 0.877, 10.533], [9.637, 3.231, 9.871], [7.979, 3.228, 13.655], [4.453, 9.65, 6.953], [8.853, 0.642, 13.28], [8.537, 1.467, 6.505], [0.885, 7.088, 15.112], [3.126, 6.091, 12.071], [7.376, 3.233, 5.192], [0.946, 4.693, 7.194], [4.152, 3.399, 13.441], [5.748, 0.33, 10.9], [6.876, 3.673, 9.115], [5.668, 2.308, 6.717], [5.215, 0.923, 12.332], [0.553, 2.485, 10.291], [7.638, 4.477, 6.233], [7.518, 4.708, 10.155], [6.988, 2.111, 9.554], [7.037, 1.801, 5.977], [3.736, 7.984, 9.012], [7.794, 1.628, 14.026], [10.29, 10.269, 9.793], [4.227, 7.091, 6.606], [0.634, 2.072, 6.785], [2.06, 8.692, 7.087], [5.545, 8.23, 13.601], [9.701, 5.297, 11.412], [4.024, 6.04, 10.718], [6.365, 1.087, 13.477], [1.398, 2.132, 16.662], [5.507, 3.87, 14.257], [10.15, 5.696, 7.217], [0.539, 8.698, 14.923], [1.544, 3.213, 7.523], [5.978, 0.838, 9.364], [6.539, 0.26, 5.6], [0.088, 8.867, 8.919], [5.784, 6.479, 8.582], [7.687, 3.846, 7.731], [4.573, 2.698, 7.843], [6.522, 7.717, 12.435], [4.876, 7.078, 9.811], [0.469, 8.68, 7.337], [9.09, 5.178, 6.092], [5.883, 7.748, 10.925], [5.279, 3.87, 8.757], [3.189, 7.504, 12.867], [10.352, 9.984, 6.561], [1.028, 3.253, 11.613], [9.055, 9.653, 12.637], [9.738, 0.863, 8.692], [0.546, 4.714, 12.14], [5.798, 6.813, 6.975], [9.145, 4.788, 9.995], [4.536, 1.378, 8.799], [9.944, 0.983, 7.091], [3.575, 8.362, 7.423], [7.014, 6.155, 12.842], [6.461, 5.6, 6.146], [4.576, 2.43, 12.198], [6.073, 9.755, 6.816], [4.109, 10.382, 12.896], [9.519, 5.755, 8.711], [6.605, 8.215, 6.664], [3.15, 3.108, 7.182], [6.627, 10.364, 8.232], [1.504, 2.949, 9.111], [10.481, 7.232, 6.82], [4.603, 1.308, 23.991], [2.835, 7.853, 21.949], [1.101, 8.029, 25.381], [1.098, 9.283, 23.797], [9.864, 7.877, 22.0], [6.35, 5.445, 24.28], [4.113, 10.466, 15.649], [1.103, 6.558, 23.993], [6.349, 4.07, 25.75], [8.097, 9.285, 23.798], [9.851, 5.446, 24.28], [4.603, 2.778, 25.382], [4.645, 5.054, 20.158], [1.094, 3.702, 21.645], [9.738, 1.059, 20.332], [9.85, 5.124, 22.149], [8.1, 6.561, 23.99], [8.175, 5.068, 20.129], [2.854, 2.667, 21.685], [1.104, 4.032, 23.801], [3.091, 0.674, 18.056], [9.796, 6.848, 18.378], [2.852, 6.42, 20.52], [1.067, 9.041, 21.675], [0.376, 8.605, 18.26], [2.853, 1.63, 25.808], [2.85, 4.071, 25.759], [0.572, 9.966, 19.833], [8.134, 3.73, 21.66], [9.846, 1.631, 25.808], [2.853, 6.882, 25.808], [6.383, 5.166, 22.101], [9.874, 2.597, 21.794], [6.337, 6.468, 20.487], [6.274, 7.905, 21.962], [6.35, 9.322, 25.756], [8.101, 1.313, 23.982], [4.601, 6.56, 23.989], [2.771, 10.389, 21.887], [9.848, 0.195, 24.281], [4.638, 3.705, 21.687], [6.35, 6.879, 25.807], [9.851, 6.881, 25.806], [4.607, 9.284, 23.796], [4.598, 4.033, 23.799], [2.85, 0.196, 24.28], [8.081, 7.542, 20.296], [6.572, 0.996, 18.257], [1.1, 1.308, 23.997], [4.563, 9.023, 21.651], [4.602, 8.029, 25.38], [9.922, 10.432, 22.127], [2.851, 9.322, 25.749], [8.101, 2.779, 25.377], [6.425, 1.128, 20.482], [6.394, 2.618, 21.949], [8.101, 4.037, 23.795], [6.355, 1.628, 25.805], [8.1, 8.03, 25.381], [9.849, 4.073, 25.752], [6.353, 0.193, 24.28], [2.859, 5.173, 22.11], [1.04, 5.011, 20.109], [9.836, 6.426, 20.534], [8.075, 8.963, 21.746], [3.174, 2.554, 14.417], [1.101, 2.781, 25.385], [6.285, 10.421, 22.165], [2.852, 5.443, 24.285], [9.846, 9.322, 25.753], [7.938, 1.595, 15.671], [4.554, 7.544, 20.13], [4.842, 2.426, 19.965], [10.392, 5.272, 15.344], [3.548, 4.82, 12.99], [8.326, 5.261, 17.927], [1.591, 5.863, 11.698], [1.176, 4.954, 16.89], [3.948, 7.7, 15.66], [6.002, 8.72, 17.18], [0.356, 4.423, 13.672], [10.064, 8.88, 13.64], [6.242, 6.158, 15.425], [8.42, 5.162, 15.654], [4.106, 5.767, 17.468], [6.928, 3.649, 17.736], [8.058, 10.307, 20.292], [10.484, 9.176, 16.367], [4.573, 2.559, 16.705], [8.037, 1.984, 17.559], [2.404, 6.597, 16.559], [7.094, 4.866, 14.209], [1.955, 9.377, 14.525], [2.974, 1.21, 20.103], [2.164, 8.056, 17.94], [1.092, 3.314, 18.053], [4.815, 10.266, 20.034], [4.903, 3.896, 18.31], [3.233, 1.569, 16.093], [3.782, 8.9, 14.069], [8.072, 2.349, 20.025], [4.893, 10.226, 17.848], [9.566, 3.551, 17.79], [6.526, 6.302, 18.342], [2.8, 3.638, 18.537], [1.094, 7.525, 20.212], [5.485, 6.988, 16.847], [0.951, 2.25, 19.807]]}, "structure_after_r2SCAN": {"cell_angstrom": [10.5, 10.5, 31.0], "elements": "O O O O O O O O O O Si O O Si O Si O Si Si Si O O Si O Si Si O O O O O O O O O Si Si Si Si O O O O Si Si Si Si O O O O O O Si O Si Si Si O Si Si O O O Si O O O O O O O O O Hf O O Hf O O O O Hf Hf O Hf Hf O O O O O O O Hf Hf Hf O O O Hf O O O O Hf O O O O O Hf Hf O O O O Hf O O O Hf Hf O O Hf Hf O O O Hf O Hf O O Hf Hf O Hf O Hf O O O O In O In O O O O O O O O O O O O O Nb In Nb O In O Nb O In Nb Nb O In O O O O Nb O", "tags": "111111010110011001101100110001111110100000001100101011010100010101000000212212122222111121121111122112211112221212222211212122112222211111212211111111111111111111111111111111111111", "positions_angstrom": [[7.64, 8.776, 12.521], [9.192, 0.952, 17.976], [9.399, 9.718, 11.015], [0.76, 0.846, 10.523], [9.633, 3.23, 9.839], [7.816, 3.256, 13.339], [4.453, 9.65, 6.953], [8.73, 0.726, 13.085], [8.537, 1.467, 6.505], [0.768, 7.141, 14.979], [3.075, 6.103, 11.937], [7.376, 3.233, 5.192], [0.946, 4.693, 7.194], [4.027, 3.422, 13.326], [5.731, 0.324, 10.876], [6.876, 3.673, 9.115], [5.668, 2.308, 6.717], [5.095, 0.96, 12.238], [0.531, 2.455, 10.269], [7.638, 4.477, 6.233], [7.521, 4.703, 10.153], [6.988, 2.11, 9.553], [7.037, 1.801, 5.977], [3.736, 7.984, 9.012], [7.658, 1.69, 13.827], [10.274, 10.254, 9.783], [4.227, 7.091, 6.606], [0.634, 2.072, 6.785], [2.06, 8.692, 7.087], [5.37, 8.245, 13.426], [9.695, 5.272, 11.424], [4.15, 6.05, 10.729], [6.212, 1.091, 13.409], [1.205, 2.157, 16.5], [5.371, 3.905, 14.182], [10.15, 5.696, 7.217], [0.46, 8.748, 14.813], [1.544, 3.213, 7.523], [5.978, 0.838, 9.364], [6.539, 0.26, 5.6], [0.088, 8.867, 8.919], [5.784, 6.479, 8.582], [7.687, 3.846, 7.731], [4.573, 2.698, 7.843], [6.426, 7.776, 12.313], [4.893, 7.112, 9.78], [0.469, 8.68, 7.337], [9.09, 5.178, 6.092], [5.881, 7.913, 10.789], [5.279, 3.87, 8.757], [2.983, 7.512, 12.726], [10.352, 9.984, 6.561], [0.969, 3.188, 11.623], [8.937, 9.7, 12.567], [9.738, 0.863, 8.692], [0.617, 4.721, 12.024], [5.798, 6.813, 6.975], [9.144, 4.783, 9.991], [4.536, 1.378, 8.799], [9.944, 0.983, 7.091], [3.575, 8.362, 7.423], [6.879, 6.188, 12.588], [6.461, 5.6, 6.146], [4.507, 2.484, 12.073], [6.073, 9.755, 6.816], [3.947, 10.428, 12.712], [9.519, 5.755, 8.711], [6.605, 8.215, 6.664], [3.15, 3.108, 7.182], [6.627, 10.364, 8.232], [1.504, 2.949, 9.111], [10.481, 7.232, 6.82], [4.309, 1.296, 23.69], [2.587, 7.849, 21.572], [0.807, 8.017, 25.08], [0.804, 9.271, 23.497], [9.541, 7.86, 21.766], [6.056, 5.432, 23.979], [3.96, 10.424, 15.397], [0.809, 6.545, 23.692], [6.055, 4.057, 25.45], [7.803, 9.273, 23.497], [9.556, 5.434, 23.98], [4.308, 2.765, 25.081], [4.393, 5.072, 19.824], [0.836, 3.687, 21.339], [9.489, 1.027, 20.046], [9.553, 5.097, 21.874], [7.806, 6.548, 23.69], [7.86, 5.05, 19.857], [2.589, 2.647, 21.397], [0.81, 4.019, 23.5], [2.801, 0.492, 17.772], [9.531, 6.844, 18.117], [2.6, 6.468, 20.076], [0.782, 9.0, 21.431], [0.319, 8.396, 18.113], [2.558, 1.618, 25.507], [2.556, 4.058, 25.458], [0.341, 9.873, 19.559], [7.853, 3.697, 21.375], [9.552, 1.619, 25.507], [2.558, 6.869, 25.508], [6.079, 5.16, 21.812], [9.605, 2.583, 21.491], [6.054, 6.464, 20.204], [5.987, 7.892, 21.68], [6.056, 9.309, 25.455], [7.807, 1.3, 23.681], [4.307, 6.547, 23.688], [2.49, 10.375, 21.622], [9.554, 0.183, 23.98], [4.333, 3.725, 21.376], [6.055, 6.866, 25.507], [9.556, 6.868, 25.506], [4.313, 9.272, 23.495], [4.304, 4.02, 23.499], [2.556, 0.183, 23.98], [7.795, 7.538, 20.015], [6.348, 1.007, 17.995], [0.806, 1.295, 23.697], [4.295, 9.017, 21.35], [4.308, 8.017, 25.079], [9.654, 10.413, 21.832], [2.557, 9.31, 25.449], [7.806, 2.767, 25.076], [6.158, 1.132, 20.195], [6.098, 2.621, 21.644], [7.807, 4.025, 23.494], [6.061, 1.616, 25.504], [7.806, 8.017, 25.081], [9.555, 4.06, 25.451], [6.059, 0.18, 23.979], [2.538, 5.172, 21.731], [0.613, 4.898, 19.735], [9.497, 6.396, 20.308], [7.784, 8.957, 21.458], [3.029, 2.542, 14.235], [0.806, 2.768, 25.084], [6.004, 10.416, 21.869], [2.557, 5.43, 23.984], [9.552, 9.31, 25.452], [7.823, 1.683, 15.447], [4.319, 7.569, 19.797], [4.548, 2.417, 19.667], [10.177, 5.372, 15.081], [3.449, 4.862, 12.916], [8.087, 5.245, 17.674], [1.639, 5.755, 11.313], [0.895, 4.95, 16.647], [3.75, 7.748, 15.509], [5.873, 8.759, 16.897], [0.688, 4.664, 13.592], [9.875, 8.947, 13.64], [6.312, 6.357, 15.109], [8.258, 5.005, 15.392], [4.112, 5.56, 16.845], [6.695, 3.653, 17.461], [7.792, 10.31, 20.015], [10.566, 9.199, 16.312], [4.291, 2.398, 16.562], [7.837, 2.01, 17.342], [2.328, 6.392, 16.27], [6.942, 4.883, 13.95], [1.802, 9.471, 14.302], [2.707, 1.161, 19.807], [2.063, 7.449, 18.027], [0.843, 3.384, 17.875], [4.562, 10.269, 19.741], [4.677, 3.869, 18.012], [2.945, 1.49, 15.873], [3.631, 8.956, 13.895], [7.817, 2.336, 19.74], [4.716, 10.244, 17.558], [9.318, 3.539, 17.603], [6.3, 6.326, 18.057], [2.555, 3.762, 18.314], [0.744, 7.44, 20.058], [5.392, 7.033, 16.51], [0.741, 2.18, 19.553]]}, "run_times": ["melt and quench of 2 cells with the learned potential PET-MAD, 64 runs (180 atoms): 2,372 to 5,645 s each on 4 vCPUs (AMD EPYC, Intel Xeon).", "r²SCAN relaxation, 128 runs (180 atoms): 135 to 1,018 s each on 16 vCPUs (AMD EPYC, Intel Xeon).", "HSE06 single point, 4 runs (180 atoms): 771 to 895 s each on 16 vCPUs (AMD EPYC)."]}